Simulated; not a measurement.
{"formula": "SrSn(IO3)6", "space_group": "R-3", "property": "Mössbauer parameters", "of": {"nucleus": "119Sn"}, "method": {"name": "r²SCAN", "program": "dft", "known_error": "In our tests its isomer shifts missed 27 measured ones by 0.12 mm/s on average, and its splittings were typically a quarter off, and too large for tin(II)."}, "notes": ["The parameters are for atoms at rest. Velocities are for the γ ray of 23.87 keV. The splitting has the sign of eQVzz, for the excited level's tabulated quadrupole moment Q of −132 mb (Stone, IAEA, INDC(NDS)-0833, 2021).", "The isomer shift is against CaSnO₃ or SnO₂, from the density at the nucleus by a straight line that is fitted to the measured shifts of 27 sites. How well it ranks similar crystals hasn't been tested.", "Spin–orbit coupling is left out, which can move the gradients at and beside Sn and I. In our tests it moved some heavy elements' by next to nothing, and Bi's in Bi₂Se₃ by over half.", "The remaining notes are on the crystal's structure and ground state.", "The gap in r²SCAN is typically 20 to 30% too narrow, by our tests."], "values": {"sites": {"Sn": {"isomer_shift_mm_per_s": 0.08, "quadrupole_splitting_mm_per_s": 0.09, "Vzz_1e21_V_per_m2": -1.1, "asymmetry": 0, "Vzz_axis": "along c"}}}, "structure": {"cell": {"a": 10.877, "c": 11.068}, "sites": [["Sr", "3a", 0, 0, 0], ["Sn", "3b", 0, 0, 0.5], ["I", "18f", 0.0414, 0.2692, 0.7167], ["O", "18f", 0.0536, 0.5431, 0.7194], ["O", "18f", 0.0624, 0.8634, 0.8008], ["O", "18f", 0.0541, 0.8767, 0.3954]], "relaxed_in": "r²SCAN", "starting_structure": "a calculated one from the Open Quantum Materials Database"}, "ground_state": {"method": "r²SCAN", "program": "dft", "energy_above_hull_meV_per_atom": 0, "magnetic_order": "none"}, "notes_on_the_results": {"notes": ["By Löwdin's projections, Sn's valence shell holds 0.84 s and 1.45 p electrons, of which the p orbital along the axis of Vzz holds 0.49 electrons, and the two across it 0.48 each on average. These counts move charge from anions to cations, so they compare only between sites with like neighbours, and to about 0.03 electron. In our tests an imbalance of under 0.2 electron followed the gradient poorly. In a few test crystals an s electron was worth about +3.6 mm/s of shift, and a p electron −0.4."]}, "run_times": {"this_property": ["r²SCAN single point with electric field gradients (26 atoms, 5×5×5 k-mesh): 14 s on 16 vCPUs (Intel Xeon).", "r²SCAN single point (26 atoms, 5×5×5 k-mesh): 16 s on 16 vCPUs (Intel Xeon).", "Together these used 8.0 vCPU-minutes."]}}